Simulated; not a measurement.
{"formula": "YbPtIn2", "space_group": "Cmcm", "property": "optical response and colour of a metal", "method": {"name": "r²SCAN", "program": "dft", "known_error": "In our tests on 21 metals, its reflectance near 633 nm missed the measured one by 4 percentage points in the median, but by 19 to 28 in copper, TiN and AuAl₂, and in an earlier test by 38 in VN."}, "notes": ["The spectrum is that of independent particles, without local fields or spin–orbit coupling. The free electrons' damping isn't calculated, but taken as 0.1 eV. The transitions between bands are smeared by 0.1 eV, and their lifetimes, which would smooth peaks and dips, are left out.", "A reflectance is a flat surface's at normal incidence, and the colour is that of its mirror reflection in daylight. They and ε are means over polarisations. The film is free-standing and has that mean ε, and the sunlight is AM1.5G. The sphere is far smaller than the wavelength, and a value for a range is a mean over photon energy. The dip is the lowest clear local minimum from 390 to 750 nm, and its place is only rough.", "Correlation, which makes the electrons of a narrow f band heavier, is left out, so the real plasma energies are probably lower. r²SCAN misplaces the f levels of Yb, so the transitions from or to them are unreliable.", "The lowest plasmon is taken as the first energy at which ε₁ rises through zero with an ε₂ under 2, or under 5 if that zero is sharp. The strongest peak of energy loss can lie far higher. Over 8 eV ε₁ often grazes zero, so the plasmon can be many eV wide, and another zero could have counted. Its energy hasn't been tested against measurement.", "The remaining notes are on the crystal's structure and ground state.", "r²SCAN binds trivalent Yb too weakly, by about 0.6 eV for each Yb atom beyond its usual error, and divalent YbCl₂ by 0.4, in our tests against measurement. It also puts Yb's filled 4f levels too high, which narrows the gap of a compound of divalent Yb or closes it."], "caution": "The crystal's structure or ground state is in some doubt; see the notes after the results.", "values": {"unscreened_plasma_energy_of_free_electrons_eV": 4.01, "least_unscreened_plasma_energy_over_polarisations_eV": 3.67, "polarisation_of_plasmon_and_onset": "along c", "lowest_plasmon_eV": 12.12, "interband_onset_eV": null, "reflectance_percent": {"450 nm": 52, "550 nm": 50, "633 nm": 54, "650 nm": 56}, "permittivity_at_633_nm": {"ε1": -3.0, "ε2": 15}, "dip_in_reflectance": {"wavelength_nm": 570, "reflectance_percent": 49}, "interband_ε2": {"0.5 eV": 108, "0.75 eV": 47, "1 eV": 22, "1.25 eV": 20, "1.5 eV": 22, "2 eV": 15, "3 eV": 14, "5 eV": 5.0}, "plasmonic_quality_−ε1/ε2_at_633_nm": 0.2, "colour_CIELAB": {"L*": 76, "a*": 2, "b*": -2, "C*": 3}, "sunlight_absorbed_by_an_opaque_piece_percent": 40, "daylight_through_a_10_nm_film_percent": 27, "width_of_hyperbolic_range_eV": 0.0, "absorption_of_a_small_sphere_in_water_um2_per_um3": {"400 to 700 nm": 16, "700 to 1350 nm": 6.0}, "mean_interband_ε2_from_800_to_2500_nm": 38}, "structure": {"cell": {"a": 4.386, "b": 10.348, "c": 7.849}, "sites": [["Yb", "4c", 0, 0.0685, 0.25], ["Pt", "4c", 0, 0.7816, 0.25], ["In", "8f", 0, 0.3582, 0.0513]], "relaxed_in": "r²SCAN", "starting_structure": "a calculated one from the Materials Project"}, "ground_state": {"method": "r²SCAN", "program": "dft", "energy_above_hull_meV_per_atom": 0, "magnetic_order": "none"}, "notes_on_the_results": {"notes": ["The free electrons' plasma energy is 4.01 eV (4.0 along a, 3.7 along b and 4.3 along c). The plasmon is given for light polarised along c, where the crystal conducts best. With the transitions between bands, the lowest plasmon lies at 12.12 eV, where that polarisation's ε₁ rises through zero and ε₂, with the free electrons' part, is 0.99.", "For light polarised along c, the ε₂ of the transitions between bands is already over 1 at 0.3 eV, the lowest energy that is looked at, so no onset is given. A clear window, in which it stays under 1 just above the plasmon, is looked for only where the plasmon lies under 5 eV.", "At 633 nm, by axis, ε is −5.2 + 17i along a, 0.49 + 16i along b and −4.4 + 13i along c. Depending on the polarisation, it reflects 58% along a, 50% along b and 55% along c, a contrast of 8 points.", "The absorption of a small sphere of it in water has no strong, clear peak between 0.5 and 5 eV, but rises to 90 μm² per μm³ by 5 eV. The sphere's plasmon needs ε₁ near −3.5 and a small ε₂.", "From 1.94 eV to 2.46 eV, ε₁ is negative for one polarisation and positive for another, and that is the widest of several such stretches. But to count as hyperbolic it has to be larger in size than ε₂ in both, and no such range is 0.05 eV wide. Within that stretch it comes nearest at 2.09 eV, where ε is −2.7 + 14i along a, 2.9 + 17i along b and −1.4 + 14i along c.", "The remaining notes are on the crystal's structure and ground state.", "Spin–orbit coupling takes the ground state's density of states at the Fermi level from 0.75 to 1.59 per eV per atom. So large a change may come from a sharp peak, and is then unreliable."]}, "run_times": {"this_property": ["r²SCAN single point with independent-particle optics (8 atoms, 400 k-points, 71 empty bands): 29 min on 4 vCPUs (AMD EPYC)."]}}